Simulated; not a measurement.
{"formula": "Mg7Mn5O12", "space_group": "P3m1", "property": "piezoelectric response", "method": {"name": "r²SCAN+U (U = 1.7 eV on Mn), from the Berry phases and stresses of strained cells, the Born charges and the vibrations at Γ, at 0 K, with those charges from Berry phases, and with the electronic permittivity in HSE06, in its magnetic order and averaged over that order's domains", "program": "dft", "known_error": "In our tests of r²SCAN on three crystals like wurtzite, d₃₃ was 2 to 20% from the measured one, and a soft crystal's coefficients, or those whose electrons' and atoms' parts largely cancel, can be much further off; none of those tests was on a magnet."}, "notes": ["Perturbation theory here doesn't take r²SCAN with spin, so the electronic permittivity, on which k² and g rest in part, is HSE06's. In our tests HSE06's electronic permittivity was 5% below the measured one in MnO, and 7 to 25% below PBEsol+U's in four oxides.", "The coefficients are the independent ones of one structural domain, in Voigt's notation, with x along a and y in the plane of a and b. e is for a held strain, and d for a free crystal. Both change sign in the inverted crystal.", "The remaining notes are on the crystal's structure and ground state.", "In our tests on oxides of divalent Mn or Ni, the gap in r²SCAN with a U was mostly too narrow, by up to 1.8 eV.", "r²SCAN+U can choose the wrong magnetic order, or give one to a crystal that really has none."], "caution": "Some of these results are doubtful; see the notes after them.", "values": {"largest_longitudinal_e_C_per_m2": 0.0, "largest_longitudinal_d_pC_per_N": 0.0, "largest_shear_d_pC_per_N": 0.0, "size_of_hydrostatic_d_pC_per_N": 0.0, "largest_longitudinal_g_mV_m_per_N": 0.0, "largest_thickness_coupling_k2_percent": 0.0, "largest_shear_thickness_coupling_k2_percent": 0.0, "largest_clamped_film_e31f_C_per_m2": 0.0, "largest_harvesting_figure_GPa": 0.0, "e_C_per_m2": {"e15": 0.0, "e22": 0.0, "e31": 0.0, "e33": 0.0}, "d_pC_per_N": {"d15": 0.0, "d22": 0.0, "d31": 0.0, "d33": 0.0}, "elastic_constants_GPa": {"C11": 301, "C12": 92.1, "C13": 88.0, "C33": 333, "C44": 89.4, "C14": -14.8}}, "structure": {"cell": {"a": 3.035, "c": 30.089}, "sites": [["Mg", "1a", 0, 0, 0], ["Mg", "1a", 0, 0, 0.2404], ["Mg", "1a", 0, 0, 0.4885], ["Mg", "1a", 0, 0, 0.7443], ["Mg", "1b", "1/3", "2/3", 0.0802], ["Mg", "1b", "1/3", "2/3", 0.3206], ["Mg", "1c", "2/3", "1/3", 0.1603], ["Mn", "1b", "1/3", "2/3", 0.5724], ["Mn", "1b", "1/3", "2/3", 0.8282], ["Mn", "1c", "2/3", "1/3", 0.4045], ["Mn", "1c", "2/3", "1/3", 0.6603], ["Mn", "1c", "2/3", "1/3", 0.9161], ["O", "1a", 0, 0, 0.1202], ["O", "1a", 0, 0, 0.3598], ["O", "1a", 0, 0, 0.6164], ["O", "1a", 0, 0, 0.8721], ["O", "1b", "1/3", "2/3", 0.2003], ["O", "1b", "1/3", "2/3", 0.4492], ["O", "1b", "1/3", "2/3", 0.705], ["O", "1b", "1/3", "2/3", 0.9608], ["O", "1c", "2/3", "1/3", 0.0401], ["O", "1c", "2/3", "1/3", 0.2805], ["O", "1c", "2/3", "1/3", 0.5278], ["O", "1c", "2/3", "1/3", 0.7835]], "relaxed_in": "r²SCAN+U (U = 1.7 eV on Mn)", "starting_structure": "a calculated one from the Materials Project"}, "ground_state": {"method": "r²SCAN+U", "program": "dft", "energy_above_hull_meV_per_atom": 16, "magnetic_order": "antiferromagnetic"}, "notes_on_the_results": {"notes": ["The longitudinal e is largest in size along (x, y, z) = (0.00, −0.96, 0.29), at 0.00 C/m². Of that, 0.00 comes from the electrons with the atoms held, and 0.00 from the atoms' shifts.", "A plate's most nearly longitudinal thickness vibration has a coupling k² of under 0.1%, however the plate is cut. A shear thickness vibration's k² is under 0.1% in any cut.", "In a film that its substrate holds in the plane, the transverse coefficient e₃₁,f, which is the charge on its faces for a stretch in the plane, is up to 0.00 C/m² in size, with the film's normal along (x, y, z) = (0.00, 1.00, 0.04). The harvesting figure e₃₁,f²/ε is under 0.1 GPa.", "In size, the largest longitudinal d is 0.0 pC/N, along (x, y, z) = (0.00, −0.95, 0.31). The largest voltage coefficient g of a plate with electrodes on its faces, which is d over the free crystal's permittivity, both along its normal, is 0.0 mV m/N, along (x, y, z) = (0.00, −0.95, 0.31). The largest shear coefficient of any cut is 0.0 pC/N in size, with the field along a, and the shear in a plane that contains the field. The hydrostatic coefficient, which is the polarisation that an equal pressure on all sides gives, is 0.0 pC/N in size. For a field along the polar axis, in whichever sense gives the larger result, the least of the three principal strain coefficients is 0.0 pC/N. That is no further from zero than its error of 0.8 pC/N, so its sign isn't settled.", "No total e here reaches 0.1 C/m², and two programs' values can differ by 0.02 C/m², so e and the figures that follow from it are rough.", "For comparison, the crystal was relaxed again and calculated wholly in PBEsol, with a U of 3.9 eV on Mn. Its volume there is 0.5% larger. Its gap on the k-mesh is then 2.34 eV. That gives a largest longitudinal e of 0.00 C/m² and d of 0.0 pC/N. That relaxation, and any run in PBEsol with phonons or Berry phases, count in this record's times, but not in its values.", "The remaining notes are on the crystal's structure and ground state.", "In its magnetic order, a distortion strains the crystal by up to 0.4% and shifts atoms by up to 0.03 Å, which is averaged out in the structure that is given."]}, "run_times": {"this_property": ["r²SCAN+U finite-difference Γ-point phonons with their ground state (48 atoms, 45 k-points, spin-polarised): 86 min on 16 vCPUs (Intel Xeon).", "r²SCAN+U single point with Berry-phase polarisation, 106 runs (48 atoms, spin-polarised): from 15 s (40 k-points) to 5.0 min (120 k-points) on 16 vCPUs, summing to 4.6 h.", "HSE06 single point (48 atoms, 18 k-points, spin-polarised): 3.1 min on 16 vCPUs (Intel Xeon).", "HSE06 DFPT permittivity and Born charges with their ground state (48 atoms, 18 k-points, further k-points of its own for the field's response, spin-polarised): 48 min on 32 vCPUs (Intel Xeon).", "PBEsol+U single point, 2 runs (48 atoms, spin-polarised): 23 s (32 k-points) and 57 s (72 k-points) on 16 vCPUs (Intel Xeon).", "PBEsol+U relaxation (48 atoms, 32 k-points, spin-polarised, 5 steps): 79 s on 16 vCPUs (Intel Xeon).", "PBEsol+U single point with band energies, 2 runs (48 atoms, 72 k-points, spin-polarised): 70 s (bands at 12 k-points) and 1.7 min (bands at 59 k-points) on 16 vCPUs (Intel Xeon).", "PBEsol+U DFPT Γ-point phonons, permittivity and Born charges with their ground state (48 atoms, 45 k-points, further k-points of its own for the field's response, spin-polarised): 14 min on 16 vCPUs (Intel Xeon).", "PBEsol+U single point with Berry-phase polarisation, 9 runs (48 atoms, 40 k-points, spin-polarised): 18 to 75 s each on 16 vCPUs (Intel Xeon), summing to 5.2 min.", "Together these used 130 vCPU-hours."]}}